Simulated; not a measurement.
{"formula": "Sc6RuAl3", "space_group": "P2_1/m", "property": "magnetic ground state among collinear orders", "method": {"name": "r²SCAN", "program": "dft", "known_error": "On metals with no moment on V to Ni or in an f shell in our tests, it told rightly whether a magnet has a net moment or is an antiferromagnet in 4 of 7, gave moments to 7 of 18 that have no magnetic order, and made weak magnets' moments several times too large. Its competing phases and elements may have used any of our builds. Put on one zero, their energies agreed within 0.13 meV per atom in nine of ten, but about one magnetic run in fifty ended in another state."}, "notes": ["The moments are spins alone, and a site's is that within a sphere whose radius is about 0.4 of its atom's shortest bond.", "A label such as Sc1 counts that element's sites, in the structure's order."], "caution": "Some of these results are doubtful; see the notes after them.", "structure": {"cell": {"a": 8.288, "b": 4.822, "c": 10.503, "beta": 109.31}, "sites": [["Sc", "2e", 0.0377, 0.25, 0.4169], ["Sc", "2e", 0.2706, 0.25, 0.0056], ["Sc", "2e", 0.3655, 0.25, 0.3373], ["Sc", "2e", 0.3994, 0.25, 0.6384], ["Sc", "2e", 0.6486, 0.25, 0.1834], ["Sc", "2e", 0.8241, 0.25, 0.8335], ["Ru", "2e", 0.5423, 0.25, 0.9062], ["Al", "2e", 0.1033, 0.25, 0.7195], ["Al", "2e", 0.7304, 0.25, 0.5277], ["Al", "2e", 0.9721, 0.25, 0.1223]], "relaxed_in": "r²SCAN", "starting_structure": "a calculated one from the Alexandria database"}, "values": {"magnetic_order": "antiferromagnetic", "kind_of_order_is_decided_in_this_method": false, "net_moment_μB_per_formula_unit": 0.0, "site_moments_μB": {"Sc1": [0.18, -0.18], "Sc3": [0.26, -0.26], "Sc4": [0.12, -0.12], "Sc5": [0.04, -0.04], "Sc6": [0.05, -0.05]}, "list_of_orders": [{"order": "the ground state's order (spins opposed in all of the Sc1–Sc3 pairs at 7.89 Å)", "energy_meV_per_magnetic_atom": -1.4}, {"order": "parallel spins", "energy_meV_per_magnetic_atom": 0}, {"order": "another order (0.2 μB on only half of the Sc)", "energy_meV_per_magnetic_atom": 1.5}, {"order": "no moments", "energy_meV_per_magnetic_atom": 7.6}]}, "ground_state": {"method": "r²SCAN", "program": "dft", "energy_above_hull_meV_per_atom": 33}, "notes_on_the_results": {"notes": ["By their coarse meshes of k-points, the list's energies can be several meV off.", "The magnetic order is undecided, since the lowest states are too close to rank with confidence. One of them has a net moment of 1.0 μB per formula unit, and the values are for another. Spins are parallel out to 7.66 Å, and opposed in all of the Sc1–Sc3 pairs at 7.89 Å and in none of the Sc3–Sc3 pairs at 8.00 Å. DFT often gives a metal weak moments that the real one lacks, so this one's may not be real.", "This is the lowest state found from 23 collinear starts. The list's distances and energies, per magnetic atom, are from rougher runs with fewer k-points, on the structure relaxed from parallel spins. With the full k-points, and relaxed only where that promised a gain, this state lies 1.3 meV per magnetic atom below parallel spins. Relaxing this order promised next to no gain, so its structure is the one to which the parallel start relaxed. The atoms that count as magnetic here are 1/3 of the Sc."]}}